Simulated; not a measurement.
{"film": "amorphous In–Ga oxide (In:Ga = 1:1)", "defect": "an oxygen vacancy", "method": "Plane-wave PAW DFT in VASP 6.6.1, with the potentials In_d, Ga_d_GW, Zn, O and H, at 450 eV, in a periodic amorphous cell of about 72 metal atoms, made self-consistent at the one k-point (¼, ¼, ¼). Each run begins with a rough one in PBEsol, which in a charged cell gives a BRMIX warning, as it starts from neutral atoms. Every run is a single point at a structure that r²SCAN relaxed in our DFT code, in a cell that a learned potential had quenched. A defect's structure is a minimum from a search about one site. It needn't be the lowest there, nor its charge the stable one. The cell has one defect for about 100 O, and a uniform background cancels any charge. Its O are matched to the perfect film's by the least movement, which also names any vacant site, and a distance from the defect is from the nearest of that site and its H. r²SCAN and LAK are meta-GGAs, and HSE06 is a screened hybrid. A hyperfine coupling, as ESR or ENDOR sees it, is between the cell's one unpaired electron and a nucleus, with the atoms at rest, scalar relativity and no spin–orbit coupling. It has an isotropic (Fermi contact) part and a dipolar one, and its principal values include both. The core's polarisation is included for O, and left out for the metals. The nuclear g-factors are 5.586 for ¹H, −0.758 for ¹⁷O, 1.231 for ¹¹⁵In, 1.344 for ⁶⁹Ga and 0.350 for ⁶⁷Zn, from PySCF's table. An atom's spin is that within its own sphere, so the atoms' spins add up to less than one, and H's small sphere holds only about 37% of a neutral H atom's. The spread is the share of the atoms over which the spin lies, by the participation ratio of their spins' sizes. The pattern's standard deviation is that in field of all the ESR lines together, resolved splittings included, from the couplings of all the cell's In, Ga and H, taken as those isotopes, over all directions, at a g of 2 and in a much greater field. It isn't one line's width, and where one nucleus gives most of it, ESR may see separate lines. In, Ga and Zn count as bonded to O within 2.65, 2.35 and 2.5 Å, and to H within 2.45, 2.2 and 2.25, and H to O within 1.3.", "film's_making": "The film is modelled by 8 cubic, periodic and stoichiometric cells of 180 atoms, with no surface and no hydrogen of their own. A learned potential cooled each from a melt, at 10 K/ps from 1,900 to 700 K, at no pressure. r²SCAN relaxed the cells to zero pressure, though a cube keeps a shear stress of about 1 GPa, and aged them: it put a vacancy (neutral, and +2) or a proton at each O, or a hydride beside each metal atom, relaxed, undid that and relaxed again, and kept any form that was over 0.04 eV lower with no O–O or metal–metal bond. A wider search can still find lower ones. A sputtered or ALD film isn't made so, and its structure may differ.", "known_errors": "Such a form is almost never the stable one, and many sites have none. Of about 2,100, 99% lay over the mean of the two neighbouring charges in HSE06, and a neutral H atom by 1.7 to 3.2 eV. In eight small radicals in r²SCAN, each element's largest principal values were on average within 3% of those of PySCF with all electrons. In another, whose spin lies in a p orbital of O, r²SCAN's isotropic part there was 50% too large, and HSE06's 4%. At a Zn with spin in its d shell, the core's term that is left out can exceed the isotropic coupling. In six defects' cells in r²SCAN, four k-points moved the largest isotropic coupling by at most 3%, though in three the gap closed, so a larger cell, which wasn't tried, might not hold the electron so. LAK's and HSE06's values are at r²SCAN's structure, and would differ at their own. No second code has repeated a film.", "lab_check": "Against the largest principal values at ten nuclei, of interstitial Zn in ZnSe, H in CaF₂, muonium in MgO and the radicals ZnH, GaO and InO, HSE06's median miss was 5%, with eight within 30%, which passes our bars of 15% and three quarters. r²SCAN's was 5%, and LAK's 6%. But the only Ga and In among them, in GaO and InO, were 46 and 68% too small in HSE06, 30 and 44% in r²SCAN, and 10 and 12% in LAK. We found no measured coupling of a vacancy, or in a film.", "series": "Hyperfine couplings: oxygen vacancies in amorphous In–Ga oxide (In:Ga = 1:1)", "cell": {"name": "cell 1, site 78", "atoms_with_no_defect": "In36 Ga36 O108", "side_Å": 13.14, "film's_density_g/cm³": 6.02}, "charge": "+1", "metals_about_the_vacant_site_in_the_perfect_film": "In3", "atoms_within_4_Å_of_the_defect_or_described_below,_by_their_numbers_in_this_cell,_xyz_in_Å": "the vacant site: 0.00 0.00 0.00; In 6: -1.60 0.92 -0.68; In 0: 1.86 0.77 -0.48; O 94: -1.90 -0.90 0.23; In 32: -0.54 -2.42 0.43; O 92: 1.88 0.92 1.87; O 151: 1.00 -2.50 -0.95; O 84: 1.46 -1.99 1.66; O 74: 1.17 2.95 -0.08; O 120: -1.30 2.73 1.00; O 130: -1.88 -0.10 -2.71; Ga 57: 1.58 -0.59 2.91; In 35: 0.59 2.76 1.93; O 152: -1.46 2.62 -1.76; O 168: 3.33 -0.89 -0.52; Ga 45: 2.56 -2.48 0.02; O 134: 2.54 1.39 -2.36; O 86: -3.60 1.00 0.17; Ga 37: -3.65 -0.82 1.02; In 28: 4.45 2.24 -1.73; Ga 52: 5.16 -0.82 -0.09", "electrons": "one more than O²⁻, OH⁻, H⁻ and H₂ need", "spin's_spread": {"r²SCAN": 0.038, "LAK": 0.037, "HSE06": 0.032}, "atom_with_the_most_spin_in_its_sphere": {"r²SCAN": "In 0", "LAK": "In 0", "HSE06": "In 0"}, "nuclei,_which_are_any_H_and_the_atoms_with_the_most_spin_or_contact_density": [{"nucleus": "¹¹⁵In of atom 0", "neighbours": "O at 2.09, 2.21, 2.25, 2.33 and 2.35 Å; nearest metal Ga at 3.15 Å", "from_the_defect_Å": 2.07, "in_the_perfect_film": "O at 2.06, 2.09, 2.19, 2.25, 2.29 and 2.36 Å; nearest metal Ga at 3.12 Å", "moved_from_there_Å": 0.12, "spin_in_s,_p_and_d": {"r²SCAN": "0.129 0.083 0.004", "LAK": "0.137 0.089 0.001", "HSE06": "0.148 0.083 0.006"}, "isotropic_coupling_MHz": {"r²SCAN": 3961, "LAK": 3890, "HSE06": 4150}, "principal_values_MHz": {"r²SCAN": [3875, 3877, 4130], "LAK": [3800, 3801, 4069], "HSE06": [4060, 4061, 4329]}}, {"nucleus": "¹¹⁵In of atom 6", "neighbours": "O at 2.02, 2.05, 2.17, 2.28 and 2.49 Å; nearest metal Ga at 3.18 Å", "from_the_defect_Å": 1.97, "in_the_perfect_film": "O at 2.03, 2.06, 2.15, 2.17 and 2.21 Å; nearest metal Ga at 3.17 Å", "moved_from_there_Å": 0.21, "spin_in_s,_p_and_d": {"r²SCAN": "0.018 0.023 0.013", "LAK": "0.016 0.024 0.014", "HSE06": "0.020 0.024 0.013"}, "isotropic_coupling_MHz": {"r²SCAN": 515, "LAK": 446, "HSE06": 530}, "principal_values_MHz": {"r²SCAN": [481, 490, 576], "LAK": [409, 417, 511], "HSE06": [494, 501, 594]}}, {"nucleus": "¹⁷O of atom 134", "neighbours_(and_how_many_O_each_metal_has)": "Ga at 1.85 Å (5 O), In at 2.09 Å (5 O), In at 2.18 Å (6 O)", "from_the_defect_Å": 3.73, "in_the_perfect_film": "Ga at 1.84 Å (5 O), In at 2.09 Å (6 O), In at 2.19 Å (6 O)", "moved_from_there_Å": 0.12, "spin_in_s,_p_and_d": {"r²SCAN": "0.004 0.043 0.000", "LAK": "0.004 0.046 0.000", "HSE06": "0.004 0.042 0.000"}, "isotropic_coupling_MHz": {"r²SCAN": -33.5, "LAK": -35.2, "HSE06": -33.2}, "principal_values_MHz": {"r²SCAN": [-24.9, -25.1, -50.5], "LAK": [-26.8, -26.8, -52.1], "HSE06": [-24.7, -24.8, -50.1]}}, {"nucleus": "¹⁷O of atom 94", "neighbours_(and_how_many_O_each_metal_has)": "Ga at 1.93 Å (5 O), In at 2.04 Å (5 O), In at 2.05 Å (5 O)", "from_the_defect_Å": 2.11, "in_the_perfect_film": "Ga at 1.88 Å (5 O), In at 2.15 Å (5 O), In at 2.16 Å (5 O), In at 2.33 Å (7 O)", "moved_from_there_Å": 0.92, "spin_in_s,_p_and_d": {"r²SCAN": "0.005 0.041 0.000", "LAK": "0.005 0.046 0.000", "HSE06": "0.005 0.039 0.000"}, "isotropic_coupling_MHz": {"r²SCAN": -40.8, "LAK": -42.4, "HSE06": -40.5}, "principal_values_MHz": {"r²SCAN": [-32.8, -32.9, -56.7], "LAK": [-34.1, -34.4, -58.7], "HSE06": [-32.7, -32.7, -56.0]}}, {"nucleus": "⁶⁹Ga of atom 52", "neighbours": "O at 1.83, 1.85, 1.85 and 1.88 Å; nearest metal Ga at 3.08 Å", "from_the_defect_Å": 5.22, "in_the_perfect_film": "O at 1.82, 1.85, 1.86 and 1.88 Å; nearest metal Ga at 3.06 Å", "moved_from_there_Å": 0.05, "spin_in_s,_p_and_d": {"r²SCAN": "0.002 0.002 0.001", "LAK": "0.001 0.002 0.001", "HSE06": "0.001 0.002 0.001"}, "isotropic_coupling_MHz": {"r²SCAN": 29.9, "LAK": 26.5, "HSE06": 27.2}, "principal_values_MHz": {"r²SCAN": [28.4, 28.6, 32.7], "LAK": [24.9, 25.1, 29.5], "HSE06": [25.7, 25.9, 30.0]}}, {"nucleus": "¹¹⁵In of atom 28", "neighbours": "O at 2.09, 2.14, 2.18, 2.19, 2.28 and 2.35 Å; nearest metal Ga at 3.02 Å", "from_the_defect_Å": 5.27, "in_the_perfect_film": "O at 2.10, 2.13, 2.17, 2.19, 2.29 and 2.32 Å; nearest metal Ga at 3.02 Å", "moved_from_there_Å": 0.07, "spin_in_s,_p_and_d": {"r²SCAN": "0.001 0.000 0.000", "LAK": "0.001 0.000 0.000", "HSE06": "0.001 0.000 0.000"}, "isotropic_coupling_MHz": {"r²SCAN": 39.5, "LAK": 31.5, "HSE06": 32.1}, "principal_values_MHz": {"r²SCAN": [38.7, 38.9, 41.0], "LAK": [30.6, 30.8, 33.2], "HSE06": [31.2, 31.5, 33.5]}}], "ESR_pattern's_standard_deviation_mT": {"whole": {"r²SCAN": 410.1, "LAK": 402.1, "HSE06": 429.5}, "without_the_nucleus_that_adds_most": {"r²SCAN": 53.6, "LAK": 46.3, "HSE06": 54.9}}, "run_times": ["r²SCAN single point with spin, and hyperfine couplings, in VASP (179 atoms): 1,245 s on 16 vCPUs (Intel Xeon).", "LAK single point with spin, and hyperfine couplings, in VASP (179 atoms): 2,565 s on 16 vCPUs (Intel Xeon).", "HSE06 single point with spin, and hyperfine couplings, in VASP (179 atoms): 3,970 s on 32 vCPUs (Intel Xeon)."]}